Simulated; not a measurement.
{"formula": "Sr2Cu3Ge5", "space_group": "Ibam", "property": "electric field gradients and quadrupole couplings", "method": {"name": "r²SCAN", "program": "dft", "known_error": "In our tests on 74 crystals, 83 quadrupole couplings of various elements lay typically 10% from the measured ones, and within 25% four times in five, though small ones can be far off."}, "notes": ["The gradients are for atoms at rest. Vzz is the tensor's principal value of largest size. A coupling is the size of eQVzz/h, for the isotope's tabulated quadrupole moment Q (Stone, IAEA, INDC(NDS)-0833, 2021). A site's number counts its element's sites in the structure's order."], "caution": "Some of these results are doubtful; see the notes after them.", "structure": {"cell": {"a": 10.349, "b": 12.145, "c": 6.049}, "sites": [["Sr", "8j", 0.2434, 0.3738, 0], ["Cu", "4a", 0, 0, 0.25], ["Cu", "8j", 0.1221, 0.6311, 0], ["Ge", "4b", 0.5, 0, 0.25], ["Ge", "8g", 0, 0.2419, 0.25], ["Ge", "8j", 0.1411, 0.1145, 0]], "relaxed_in": "r²SCAN", "starting_structure": "a calculated one from the Alexandria database"}, "values": {"sites": {"Sr": {"Vzz_1e21_V_per_m2": 2.08, "asymmetry": 0.33, "isotope": "87Sr", "quadrupole_coupling_size_MHz": 15.4, "highest_NQR_line_MHz": 2.54}, "Cu1": {"Vzz_1e21_V_per_m2": 0.83, "asymmetry": 0.33, "Vzz_axis": "along b", "isotope": "63Cu", "quadrupole_coupling_size_MHz": 4.43, "highest_NQR_line_MHz": 2.25}, "Cu2": {"Vzz_1e21_V_per_m2": -1.32, "asymmetry": 0.95, "Vzz_axis": "towards a neighbouring Ge", "isotope": "63Cu", "quadrupole_coupling_size_MHz": 7.05, "highest_NQR_line_MHz": 4.02}, "Ge1": {"Vzz_1e21_V_per_m2": -13.8, "asymmetry": 0.13, "isotope": "73Ge", "quadrupole_coupling_size_MHz": 65.5, "highest_NQR_line_MHz": 10.9}, "Ge2": {"Vzz_1e21_V_per_m2": -9.78, "asymmetry": 0.24, "isotope": "73Ge", "quadrupole_coupling_size_MHz": 46.3, "highest_NQR_line_MHz": 7.68}, "Ge3": {"Vzz_1e21_V_per_m2": -8.48, "asymmetry": 0.12, "isotope": "73Ge", "quadrupole_coupling_size_MHz": 40.2, "highest_NQR_line_MHz": 6.69}}}, "ground_state": {"method": "r²SCAN", "program": "dft", "energy_above_hull_meV_per_atom": 35, "magnetic_order": "none"}, "notes_on_the_results": {"notes": ["By Löwdin's projections, Cu1's d orbitals hold 9.72 electrons, and dxy + dx²−y² − (dxz + dyz)/2 − dz² is −0.02, with z along the axis of Vzz; Cu2's d orbitals hold 9.69 electrons, and dxy + dx²−y² − (dxz + dyz)/2 − dz² is −0.01, with z along the axis of Vzz. These counts move charge from anions to cations, so they compare only between sites with like neighbours, and to about 0.03 electron. A positive imbalance makes Vzz more positive, but uneven p orbitals, which aren't counted, often outweigh it.", "At Sr, Ge1, Ge2 and Ge3, a coarser mesh of k-points may change the gradient by up to a quarter, or by 0.04 × 10²¹ V/m² where it is small.", "Where the asymmetry is near 1, Vzz's sign and axis say little."]}, "run_times": {"this_property": ["r²SCAN single point with electric field gradients, 2 runs (20 atoms): 33 s (256 k-points) and 64 s (540 k-points) on 16 vCPUs (Intel Xeon).", "r²SCAN single point (20 atoms, 256 k-points): 37 s on 16 vCPUs (Intel Xeon).", "Together these used 36 vCPU-minutes."]}}